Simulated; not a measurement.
{"formula": "Mg3MnSe4", "space_group": "Pmn2_1", "property": "band gap", "method": {"name": "HSE06, without phonons or spin–orbit coupling", "program": "dft", "known_error": "In our tests on eight chalcogenides of divalent manganese, HSE06 missed the measured gap by 0.3 eV on average, and was about 1 eV too narrow in the one oxide."}, "notes": ["Whether the gap is direct is judged in the zone of the magnetic cell, which is twice as large as the crystal's primitive cell and folds its bands.", "Excitations within a partly filled d shell can absorb light far below this gap.", "The remaining notes are on the crystal's structure and ground state.", "r²SCAN+rVV10 can choose the wrong magnetic order, or give one to a crystal that really has none."], "values": {"band_gap_eV": 3.42, "gap_type": "direct", "least_direct_gap_eV": 3.42}, "structure": {"cell": {"a": 8.386, "b": 7.261, "c": 6.782}, "sites": [["Mg", "2a", 0, 0.1652, 0], ["Mg", "4b", 0.2504, 0.6671, -0.0004], ["Mn", "2a", 0, 0.8327, 0.4993], ["Se", "2a", 0, 0.1633, 0.6207], ["Se", "2a", 0, 0.8322, 0.1249], ["Se", "4b", 0.2483, 0.6678, 0.6204]], "relaxed_in": "r²SCAN+rVV10", "starting_structure": "a guess, made by putting other elements into another crystal's structure, and relaxing or resizing it with learned potentials"}, "ground_state": {"method": "r²SCAN+rVV10", "program": "dft", "energy_above_hull_meV_per_atom": 29, "band_gap_eV": 2.86, "magnetic_order": "antiferromagnetic"}, "run_times": {"this_property": ["HSE06 single point with band energies (32 atoms, 8 k-points, bands at 5 k-points, spin-polarised): 2.6 min on 32 vCPUs (AMD EPYC)."]}}